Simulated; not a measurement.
{"film": "amorphous In–Ga–Zn oxide (In:Ga:Zn = 3:2:1)", "defect": "one N in place of an O", "series": "N atoms in place of O in amorphous In–Ga–Zn oxide (In:Ga:Zn = 3:2:1), from site to site", "method": "Plane-wave PAW DFT in our DFT code, at the one k-point (¼, ¼, ¼) and at the film's own fixed lattice. r²SCAN found the structures, with the middle of a smooth cutoff at 330 eV in the searches and then at 540 eV. HSE06, DD-PBE0 and HISS are single points at those structures, at 510 eV. DD-PBE0 has 1/ε∞ = 0.267 of exact exchange, by the film's calculated ε∞, and HISS is a double range-separated hybrid. An even number of electrons was relaxed without spin, and then tested for a lower magnetic state in r²SCAN, but not in the hybrids. \"HSE06, relaxed\" is no single point, but has each structure converged again in HSE06. At each charge DFT relaxed starting structures about the site. Where a first round of those gave a form of the wanted sort, with an even number of electrons, a learned potential proposed more. The lowest form of that sort was taken, which needn't be the lowest in the cell. Where hops were searched, it then settled, step by step, into any lower minimum that it reaches with its charge kept, either over less than 0.2 eV or, if that minimum is no hop away, by a way no higher than its lowest hop. The film wasn't annealed about it. At −1 it's the ion N³⁻ at the chosen O's site, or within 2.5 Å of it. At 0 that N has one hole, and at +1 it's bonded to a neighbouring O, wherever the two then lie. A lone N with two holes, or one that is bonded to several O, wasn't searched. A single hole counts as trapped if two atoms have at least 0.45 of its spin in r²SCAN, by Hirshfeld's moments. r²SCAN tends to spread a hole, and to distort the film too little about it. It may find none where a hybrid would, and the hybrids' single points may bind one too weakly. That, or a missed form, would make the correlation energy U too low. A formation energy has the Fermi level at the same method's conduction edge, counts N from ½N₂ and O from ½O₂ at rest, and has Kumagai and Oba's correction for a charge's images. A level (q/q′) is the Fermi level at which those charges' lowest forms tie. Unless they say otherwise, levels are counted from the same method's conduction edge in the perfect cell, with its atoms at rest, so a positive one is in the band. The valence edge is that cell's highest filled level, and a level under it means that the holes would rather be in the band. Two charges' forms may lie at different places, and what is calculated from both then includes the energy of that move. The edges are from a 2×2×2 mesh through Γ. Electrons that spread over more than a quarter of the atoms are the band's, and give no value. Atoms' charges and spins, lengths and harmonic wavenumbers are r²SCAN's, the last with all but the defect's own atoms held. A free energy adds the ideal gases, those atoms' modes and an O₂'s spin states, less the chosen O's three modes for each O of the film that those atoms include or replace, and no other change in the film's vibrations or edges. To see whether the glass itself had relaxed, each of r²SCAN's forms was undone and relaxed, which can miss a gain. A form one hop away wasn't, and may include one. It's the end of a hop that was recorded, and others may end lower. In, Ga and Zn count as bonded to O, F or N within 2.65, 2.35 and 2.5 Å, and to Cl within 0.35 more. Two anions are bonded within 2.1 Å, or 2.3 with Cl. A metal's count of O leaves out an added O₂. Its bond to O is broken or made if it passes that length by 0.15 Å on both sides. Coordinates are in Å from the middle of the defect's anions, or from the O that has most of a lone hole, as are a form's distances to the chosen site and to other forms. The film's change leaves out any atom that is added or taken out, with its bonds.", "film's_making": "The film is modelled by 8 cubic, periodic and stoichiometric cells of 174 atoms, with no surface and no hydrogen of their own. A learned potential cooled each from a melt, at 10 K/ps from 1,900 to 700 K, at no pressure. r²SCAN relaxed the cells to zero pressure, though a cube keeps a shear stress of about 1 GPa, and aged them: it put a vacancy (neutral, and +2) or a proton at each O, or a hydride beside each metal atom, relaxed, undid that and relaxed again, and kept any form that was over 0.04 eV lower with no O–O or metal–metal bond. A wider search can still find lower ones. A sputtered or ALD film isn't made so, and its structure may differ.", "known_errors": "At 30 sites of ten such defects in three compositions, r²SCAN's search was repeated with up to twice the starts and other random shakes. Of their 55 forms, 51 kept their energy within 0.05 eV. The other four differed by 0.3 to 0.5 eV (20 to 35% of r²SCAN's mean gap), two each way, so a search can miss a lower form. In cells four times as large, relaxed again in r²SCAN at the lower cutoff and with no new search, 55 formation energies moved by 0.13 eV, and 39 levels by 0.12 (root mean squares; both about 9% of that gap). Those of charged added O, of two holes and of two trapped electrons moved by up to 0.5. At the same structures, 16 r²SCAN levels differed in VASP by 0.04 eV, and 47 formation energies by 0.08 (root mean squares; 3 and 6% of that gap). From each method's conduction edge, 27 two-electron levels of added O, and of N, F or Cl in an O's place, lay on average 0.60 eV higher in r²SCAN than in the RPA with G₀W₀'s edge, and 0.42 higher in HSE06 (20 and 14% of G₀W₀'s gap). DD-PBE0's and HISS's differed from the RPA's by 2 and 4% of it (root mean squares).", "lab_check": "No energy or level of this defect in an amorphous film was compared with a measurement, so those and their trends with composition are unchecked. In crystals, the enthalpies of making Zn₃N₂, GaN and InN from their metals' oxides and N₂, with O₂ given off, were compared with measured ones, at 298 K and with r²SCAN's harmonic modes. HSE06's were 8% too low (0.39 eV for each N; a root mean square), which misses our bar of 0.2 eV, DD-PBE0's 8%, r²SCAN's 6% and HISS's 3%. HSE06's changes between metals were off by 22% of the measured changes, within our bar of 50%. In crystalline ZnO, the (0/−1) level's depth under the conduction edge was compared with a measured optical threshold. HSE06's was 45% too shallow (0.95 eV), which misses our bar of 0.3 eV, r²SCAN's 72%, DD-PBE0's 30% and HISS's 27%, though a threshold can overstate a level's depth. There HSE06 puts most of the neutral form's hole on N, as is observed. The level's change between oxides is unchecked. HSE06's gap of amorphous InGaZnO₄ is 21% under measured ones, and DD-PBE0's and HISS's are 8 to 9% over.", "cell": {"atoms": "In36 Ga24 Zn12 O102", "side_Å": 12.98, "film's_density_g/cm³": 6.15}, "site": "cell 5, site 109 (InGa2Zn), an O that was chosen at random, apart from its cell's others", "that_O_in_the_perfect_film": {"its_metals_(and_how_many_O_each_has)": "Ga at 1.88 Å (4 O), Zn at 2.15 Å (5 O), In at 2.17 Å (6 O), Ga at 2.25 Å (6 O)", "Bader_charge_e": -1.31, "electron's_potential_energy_over_the_mean_at_O_eV": -0.23, "atoms_within_3.5_Å_of_it_xyz": "O 0.00 0.00 0.00; Ga -0.55 0.80 -1.61; Zn 2.02 0.56 -0.50; In -1.52 -1.33 0.79; Ga -0.35 1.08 1.95; O -0.31 -0.81 2.57; O 0.97 1.82 -1.83; O -2.32 0.53 1.49; O -0.54 2.67 0.95; O -0.80 -0.43 -2.96; O 2.09 -0.78 -2.26; O -1.76 2.20 -1.57; O 1.47 1.31 2.67"}, "cell's_gap_eV": {"r²SCAN": 1.36, "HSE06": 2.47, "DD-PBE0": 3.33, "HISS": 3.4, "HSE06, relaxed": 2.52}, "calculated_static_permittivity_in_the_correction": 14.0, "charges": [{"charge": "+1", "starting_structures": "33", "it_is": "N bonded to an O", "bonds": ["O–N at 1.554 Å"], "its_anions": [{"atom": "O", "its_metals_(and_how_many_O_each_has)": "Ga at 1.83 Å (4 O), In at 2.40 Å (6 O)", "Bader_charge_e": -0.91}, {"atom": "N", "its_metals_(and_how_many_O_each_has)": "Ga at 1.93 Å (3 O), Zn at 2.11 Å (4 O), In at 2.19 Å (4 O)", "Bader_charge_e": -0.89}], "from_the_chosen_site_Å": 1.06, "film's_change": {"furthest_move": "O by 1.07 Å", "move_over_0.5_Å": "3 O", "bonds_broken": "1 In–O and 1 Ga–O", "bonds_made": "1 In–O and 1 Ga–O"}, "atoms_within_3.5_Å_xyz": "O -0.18 0.65 0.38; N 0.18 -0.65 -0.38; Ga 0.21 0.13 2.08; Ga -0.32 -0.05 -2.14; Zn 2.25 -0.46 -0.79; In -1.15 -2.22 0.38; O -1.49 1.37 -1.86; O -2.51 -0.72 0.99; In -2.50 1.27 0.17; O 1.20 0.97 -2.36; O -0.03 -1.72 2.30; In 0.48 2.71 -1.39; O 2.89 1.13 0.27; O 1.92 0.48 2.62", "its_own_atoms'_wavenumbers_cm⁻¹": [729, 652, 602, 498, 314, 257], "formation_energy_eV": {"r²SCAN": 5.65, "HSE06": 5.75, "DD-PBE0": 6.15, "HISS": 6.39, "HSE06, relaxed": 5.74}, "of_which_the_images'_correction_in_r²SCAN_eV": 0.12, "to_add_for_a_free_energy_eV": {"against": "1 bar of N₂ and 0.2 bar of O₂", "100 °C": -0.04}}, {"charge": "0", "starting_structures": "8, of which 1 shared their charge with a band, or had no bond to hold it", "its_anions": [{"atom": "N", "its_metals_(and_how_many_O_each_has)": "Ga at 1.92 Å (3 O), Zn at 2.03 Å (4 O), In at 2.13 Å (4 O)", "Bader_charge_e": -1.15, "spin": 0.76}], "atoms_with_at_least_0.1_of_the_hole's_spin": [{"atom": "N", "its_metals_(and_how_many_O_each_has)": "Ga at 1.92 Å (3 O), Zn at 2.03 Å (4 O), In at 2.13 Å (4 O)", "Bader_charge_e": -1.15, "spin": 0.76, "is_the_defect's_own_atom": true}], "from_the_chosen_site_Å": 0.29, "film's_change": {"furthest_move": "O by 0.61 Å", "move_over_0.5_Å": "3 O", "bonds_broken": "1 In–O, 1 Ga–O and 1 Zn–O", "bonds_made": "3 In–O and 1 Ga–O"}, "atoms_within_3.5_Å_xyz": "N 0.00 0.00 0.00; Ga -0.69 0.93 -1.53; Zn 1.94 0.56 -0.22; In -1.50 -1.24 0.87; Ga -0.11 1.27 2.35; O -0.71 2.44 1.09; O -0.34 -0.61 2.73; O 1.94 -0.70 -2.01; O 0.70 2.06 -1.91; O -0.97 -0.39 -2.81; O -2.79 0.30 1.55; O -2.07 2.14 -1.37; O 2.18 2.42 0.55", "formation_energy_eV": {"r²SCAN": 4.43, "HSE06": 4.5, "DD-PBE0": 4.51, "HISS": 4.55, "HSE06, relaxed": 4.5}}, {"charge": "−1", "starting_structures": "25", "it_is": "a nitride ion", "its_anions": [{"atom": "N", "its_metals_(and_how_many_O_each_has)": "Ga at 1.91 Å (3 O), Zn at 1.99 Å (3 O), Ga at 2.01 Å (4 O), In at 2.10 Å (4 O)", "Bader_charge_e": -1.57}], "from_the_chosen_site_Å": 0.19, "film's_change": {"furthest_move": "O by 0.61 Å", "move_over_0.5_Å": "3 O", "bonds_broken": "1 In–O, 1 Ga–O and 2 Zn–O", "bonds_made": "1 In–O and 1 Ga–O"}, "atoms_within_3.5_Å_xyz": "N 0.00 0.00 0.00; Ga -0.64 0.73 -1.64; Zn 1.92 0.28 -0.46; Ga -0.10 0.98 1.75; In -1.40 -1.45 0.58; O -0.32 -0.93 2.51; O -0.75 2.58 0.94; O 0.68 1.89 -2.18; O -2.76 0.11 1.26; O 2.20 2.22 0.23; O 1.97 -0.89 -2.27; O -0.91 -0.56 -2.98; O -2.05 1.94 -1.61; O 1.61 1.23 2.62", "its_own_atoms'_wavenumbers_cm⁻¹": [687, 583, 460], "highest_filled_Kohn–Sham_level,_where_it's_over_the_valence_edge_and_lies_at_the_defect,_from_the_conduction_edge_eV": {"HSE06": -2.09, "DD-PBE0": -2.94, "HISS": -2.98, "HSE06, relaxed": -2.16}, "formation_energy_eV": {"r²SCAN": 3.55, "HSE06": 3.35, "DD-PBE0": 3.0, "HISS": 3.13, "HSE06, relaxed": 3.31}, "of_which_the_images'_correction_in_r²SCAN_eV": 0.08, "to_add_for_a_free_energy_eV": {"against": "1 bar of N₂ and 0.2 bar of O₂", "100 °C": -0.04}}], "between_the_charges'_forms_in_r²SCAN_Å": {"+1 and 0": 1.2, "+1 and −1": 0.9, "0 and −1": 0.4}, "levels_from_the_conduction_edge_eV": {"(+1/−1)": {"r²SCAN": -1.05, "HSE06": -1.2, "DD-PBE0": -1.57, "HISS": -1.63, "HSE06, relaxed": -1.22}, "(+1/0)": {"r²SCAN": -1.22, "HSE06": -1.25, "DD-PBE0": -1.64, "HISS": -1.84, "HSE06, relaxed": -1.24}, "(0/−1)": {"r²SCAN": -0.88, "HSE06": -1.15, "DD-PBE0": -1.51, "HISS": -1.42, "HSE06, relaxed": -1.19}}, "those_levels_over_the_valence_edge_eV": {"(+1/−1)": {"r²SCAN": 0.31, "HSE06": 1.26, "DD-PBE0": 1.75, "HISS": 1.77, "HSE06, relaxed": 1.31}, "(+1/0)": {"r²SCAN": 0.14, "HSE06": 1.22, "DD-PBE0": 1.68, "HISS": 1.56, "HSE06, relaxed": 1.28}, "(0/−1)": {"r²SCAN": 0.49, "HSE06": 1.31, "DD-PBE0": 1.82, "HISS": 1.98, "HSE06, relaxed": 1.33}}, "correlation_energy_U,_the_second_electron's_level_less_the_first's_eV": {"r²SCAN": 0.34, "HSE06": 0.1, "DD-PBE0": 0.14, "HISS": 0.42, "HSE06, relaxed": 0.05}, "stablest_of_these_charges_at_the_conduction_edge,_before_any_hop": {"r²SCAN": "−1", "HSE06": "−1", "DD-PBE0": "−1", "HISS": "−1", "HSE06, relaxed": "−1"}, "those_methods_agree_on_it": true, "formation_energy_of_this_site's_bare_vacancy,_before_any_settling_elsewhere,_by_charge_eV": {"+2": {"r²SCAN": 3.37, "HSE06": 3.43, "DD-PBE0": 4.17, "HISS": 4.32, "HSE06, relaxed": 3.5}, "0": {"r²SCAN": 3.2, "HSE06": 3.0, "DD-PBE0": 3.04, "HISS": 3.36, "HSE06, relaxed": 3.0}}, "energy_of_filling_it_from_½N₂,_with_electrons_at_the_conduction_edge_eV": {"from charge 0 to −1": {"r²SCAN": 0.35, "HSE06": 0.35, "DD-PBE0": -0.03, "HISS": -0.23, "HSE06, relaxed": 0.31}, "from charge +2 to −1": {"r²SCAN": 0.18, "HSE06": -0.08, "DD-PBE0": -1.17, "HISS": -1.19, "HSE06, relaxed": -0.19}}, "note_on_the_runs": "A run of rough relaxations has up to four, with the time of all and the steps of the longest.", "run_times": ["rough r²SCAN relaxations of a search, in our DFT code, 28 runs (174 atoms): 57 to 1,791 s each on 4 vCPUs (AMD EPYC, Intel Xeon).", "relaxations with a learned potential, and not DFT, 2 runs (174 atoms): 5 to 8 s each on one shared H100.", "r²SCAN relaxation and single point, in our DFT code, 7 runs (174 atoms): 168 to 836 s each on 8 vCPUs (AMD EPYC, Intel Xeon).", "single points in HSE06, DD-PBE0, HISS, with the search for lower states, in our DFT code, 4 runs (174 atoms): 41 to 115 s each on one H100.", "HSE06 relaxation and single point, in our DFT code, 4 runs (174 atoms): 25 to 53 s each on one H100.", "r²SCAN force constants by finite differences, in our DFT code, 3 runs (174 atoms): 209 to 1,575 s each on 8 vCPUs (AMD EPYC, Intel Xeon).", "the molecule N₂ in each method, with its modes, in our DFT code (2 atoms): 489 s on 8 vCPUs (Intel Xeon).", "the molecule O₂ in each method, in our DFT code (2 atoms): 291 s on 8 vCPUs (AMD EPYC).", "single points in r²SCAN, HSE06, DD-PBE0, HISS, with the search for lower states, in our DFT code (174 atoms): 139 s on one H100.", "single points in HSE06, with the search for lower states, in our DFT code (174 atoms): 41 s on one H100."]}